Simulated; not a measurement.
{"formula": "Mg2Ir12Si7", "space_group": "P-6", "property": "electric field gradients and quadrupole couplings", "method": {"name": "r²SCAN", "program": "dft", "known_error": "These runs use's own PAW data, which differ from the ground state's."}, "notes": ["The gradients are for atoms at rest. Vzz is the tensor's principal value of largest size. A coupling is the size of eQVzz/h, for the isotope's tabulated quadrupole moment Q (Stone, IAEA, INDC(NDS)-0833, 2021). A site's number counts its element's sites in the structure's order.", "Spin–orbit coupling is left out, which can move the gradients at and beside Ir. In our tests it moved some heavy elements' by next to nothing, and Bi's in Bi₂Se₃ by over half."], "caution": "Some of these results are doubtful; see the notes after them.", "structure": {"cell": {"a": 9.589, "c": 3.842}, "sites": [["Mg", "1a", 0, 0, 0], ["Mg", "1d", "1/3", "2/3", 0.5], ["Ir", "3j", 0.1059, 0.3996, 0], ["Ir", "3j", 0.3927, 0.217, 0], ["Ir", "3k", 0.0537, 0.7778, 0.5], ["Ir", "3k", 0.5364, 0.107, 0.5], ["Si", "1e", "2/3", "1/3", 0], ["Si", "3j", 0.0806, 0.6273, 0], ["Si", "3k", 0.2592, 0.0448, 0.5]], "relaxed_in": "r²SCAN", "starting_structure": "a calculated one from the Alexandria database"}, "values": {"sites": {"Mg1": {"Vzz_1e21_V_per_m2": -0.07, "asymmetry": 0.0, "isotope": "25Mg", "quadrupole_coupling_size_MHz": 0.349, "highest_NQR_line_MHz": 0.105}, "Mg2": {"Vzz_1e21_V_per_m2": -0.47, "asymmetry": 0.0, "isotope": "25Mg", "quadrupole_coupling_size_MHz": 2.24, "highest_NQR_line_MHz": 0.672}, "Ir1": {"Vzz_1e21_V_per_m2": -18.6, "asymmetry": 0.07, "Vzz_axis": "at right angles to c (towards a neighbouring Si)", "isotope": "191Ir", "quadrupole_coupling_size_MHz": 367, "highest_NQR_line_MHz": 184}, "Ir2": {"Vzz_1e21_V_per_m2": 2.82, "asymmetry": 1.0, "isotope": "191Ir", "quadrupole_coupling_size_MHz": 55.6, "highest_NQR_line_MHz": 32.1}, "Ir3": {"Vzz_1e21_V_per_m2": -15.6, "asymmetry": 0.87, "Vzz_axis": "at right angles to c", "isotope": "191Ir", "quadrupole_coupling_size_MHz": 309, "highest_NQR_line_MHz": 173}, "Ir4": {"Vzz_1e21_V_per_m2": 16.0, "asymmetry": 0.32, "Vzz_axis": "at right angles to c", "isotope": "191Ir", "quadrupole_coupling_size_MHz": 316, "highest_NQR_line_MHz": 161}, "Si1": {"Vzz_1e21_V_per_m2": 4.25, "asymmetry": 0.0}, "Si2": {"Vzz_1e21_V_per_m2": 3.66, "asymmetry": 0.45}, "Si3": {"Vzz_1e21_V_per_m2": -2.77, "asymmetry": 0.08}}}, "ground_state": {"method": "r²SCAN", "program": "dft", "energy_above_hull_meV_per_atom": 24, "magnetic_order": "none"}, "notes_on_the_results": {"notes": ["By Löwdin's projections in the DFT code, Ir1's d orbitals hold 8.17 electrons, and dxy + dx²−y² − (dxz + dyz)/2 − dz² is +0.02, with z along the axis of Vzz; Ir3's d orbitals hold 8.17 electrons, and dxy + dx²−y² − (dxz + dyz)/2 − dz² is +0.10, with z along the axis of Vzz; Ir4's d orbitals hold 8.08 electrons, and dxy + dx²−y² − (dxz + dyz)/2 − dz² is 0.00, with z along the axis of Vzz. These counts move charge from anions to cations, so they compare only between sites with like neighbours, and to about 0.03 electron. A positive imbalance makes Vzz more positive, but uneven p orbitals, which aren't counted, often outweigh it.", "The gradient at Ir1, Ir2, Ir3 and Ir4 is less sure than the known error says.", "At Mg1, Mg2, Si1, Si2 and Si3, a coarser mesh of k-points may change the gradient by up to a quarter, or by 0.04 × 10²¹ V/m² where it is small.", "Where the asymmetry is near 1, Vzz's sign and axis say little."]}, "run_times": {"this_property": ["r²SCAN single point with electric field gradients (21 atoms, 833 k-points): 2.8 min on 4 vCPUs (Intel Xeon).", "r²SCAN single point with electric field gradients on a coarser k-mesh as a check (21 atoms, 351 k-points): 1.8 min on 4 vCPUs (Intel Xeon).", "r²SCAN single point (21 atoms, 351 k-points): 16 s on 16 vCPUs (AMD EPYC).", "Together these used 22 vCPU-minutes."]}}